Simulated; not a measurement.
{"property": "capture of carriers at a defect's level", "host": "α-Al₂O₃", "formula": "Al2O3", "space_group": "R-3c", "defect": "C on a site of O next to Ge on a site of Al", "symbol": "C_O–Ge_Al", "level": "(+2/+1)", "series": ["Capture at the levels of C_O–Ge_Al in α-Al₂O₃", "Capture at the (+2/+1) level of C_O in α-Al₂O₃, alone and with a neighbouring defect", "Capture at the (+2/+1) level of Ge_Al in α-Al₂O₃, alone and with a neighbouring defect"], "method": "Every value is calculated by DFT, and not measured, in our plane-wave PAW DFT code. Each is under its method's name: the screened hybrid HSE06; DD-r²SCAN, which is r²SCAN with a share of 1/ε∞ = 0.322 of unscreened exact exchange; the middle-range hybrid HISS; or plain r²SCAN, whose gap is too narrow. The cell has 190 sites, on r²SCAN's lattice, with one mean-value k-point and smooth cutoffs centred on 510 eV (HSE06 and HISS) and 540 eV (DD-r²SCAN and r²SCAN). Each charge's start came from a search of many sites, shapes and spins in r²SCAN and HSE06, on an earlier build. HSE06 relaxed those starts. To find two states that a downhill path joins, one charge's structure is then given the other charge and relaxed. Each method relaxed both states at those spins, and followed each along the line through the minima, with closed shells kept unpolarised. Lower electronic states were searched for at both minima's structures, and not at the other points. The points take a looser SCF tolerance than the default, which moved a test's energy by under 0.2 meV. Where the carrier leaves its orbital on the defect, the difference of the two curves is extended as a straight line. Levels have Kumagai and Oba's correction (Phys. Rev. B 89, 195205), and count from that method's own band edges. The ions beyond the cell are added, as a second vibration that a point charge displaces, to the relaxation energies, Huang–Rhys factors, light, barriers and cross-sections. Cross-sections follow Alkauskas, Yan and Van de Walle (Phys. Rev. B 90, 075202), on each method's anharmonic curves. All take HSE06's electron–phonon coupling with the bands within 26 meV of the edge, uncorrected for the cell's charge, and a point charge's Sommerfeld factor at HSE06's harmonic mean mass. That analysis is by our own code. There is no spin–orbit coupling, dispersion term, vibrational entropy or narrowing of the gap by vibrations.", "lab_check": {"result": "This kind missed most of the marks that were set before it was compared with measurements. Only its levels passed. The figures are HSE06's, mostly for Si, Ge and GaN, and no gate oxide or silicon nitride was checked.", "levels": "Passed in HSE06 and DD-r²SCAN, and missed in the other two. 55 of 57 were found, and missed by 0.13 eV on average (10% of the gap), and by up to 0.67. DD-r²SCAN's missed by 0.13, HISS's by 0.18 and r²SCAN's by 0.28. Differences within a host missed by 0.14 eV, which is 90% of their mean size, though those over 0.2 eV had the right sign in 93% of pairs. The only three in oxides (Ga₂O₃ and ZnO) were all about 0.4 eV too shallow (34 to 71% of their depth). HSE06's gaps of GaN and AlN are 8% too narrow, and the other hybrids' 5 to 16% too wide. Oxides' gaps may be further off.", "relaxation_energies": "Missed. 20 were too large by 0.17 eV on average (53% of the measured mean), as an offset and not a factor, and the other hybrids' were larger still. In GaN about 0.07 eV of that comes from how the measured ones are defined. Changes within a host were good to 28%, and those over 0.1 eV had the right sign in 96% of pairs. Ten phonon energies were 37% too low, largely as they leave out the ions beyond the cell.", "light": "Missed. All 16 energies were too low, by 0.45 eV on average (17%; DD-r²SCAN's missed by 12% and HISS's by 11%) and by up to 1.3 in ZnO, though changes over 0.2 eV within a host all had the right sign. Ten widths in GaN were within 11% on average, but their order was unreliable.", "cross_sections": "Missed badly. 30 of 44 got a value. The 16 that release under three times their relaxation energy were off by a median factor of 10, and by up to 10⁵. The other 14 were off by a median factor of about 6,000, and by up to 10¹⁰ or more, nearly all too low, as were all 7 at attractive centres.", "barriers": "Missed. The cross-sections' own had a value for only 11, which missed by 0.02 eV on average, or as much as their size. Of the 16 classical barriers on the curves, 8 were under 0.1 eV, and the rest were 0.12 to 2.3 eV. So a high barrier or a small cross-section here doesn't show that the real capture is slow."}, "known_error": "A random sample, of 69 levels of 25 defects, was repeated in HSE06 in a cell about twice as large, at one k-point. In gaps over 2 eV the levels moved by 0.3% of the gap on average, the relaxation energies by 1.5% of their mean and the barriers by 5% of theirs. In narrower gaps those were 1.3%, 7% and 27%, the last mostly in a few cases. Cross-sections typically moved under twofold, but at worst by over 10⁵ (in Ge). By the later, fuller set of those repeats, about one in nine distances between the minima, and one in seven Huang–Rhys factors, moved by 10% or more. Searching 26 crossings in all coordinates changed their barriers by about 20% of their mean, and lowered 5 by over 0.1 eV. In a small cell, VASP's HSE06 repeated 172 sums of the two relaxation energies to 0.3% of their mean in the wider gaps, and to 0.5% in the narrower. In one more it ended in another electronic state, and was 55% higher. A barrier that rests on an extended curve is rough. Searching 61 defects again, with three times the random moves, found a lower state at 7 of their 183 stable charges (4%).", "definitions": "Q is the mass-weighted distance along the straight line from the higher charge's minimum (x = 0) to the lower's (x = 1). A charge's relaxation energy is its energy at the other's structure above its own minimum. Its phonon energy is from the cell's curvature along Q about that minimum, and its Huang–Rhys factor counts the phonons in its relaxation. A barrier on the curves is the least classical energy at which the two states meet, with the carrier at its band's edge. Tunnelling or a crossing off the line can make a real activation energy far lower, and a repulsive centre's field adds to it. Marcus's is (released − λ)²/4λ, for the mean relaxation energy λ, where the two are within twofold. A capture is inverted if it releases more than the final charge's relaxation energy. Light's energies are vertical ones, between the level and that band's edge. They're given where they lie in the gap and both charges keep the carrier on the defect, and don't show that it glows. A width is at half height, for a Gaussian. It takes one vibration along the line for all those in the cell, and so is narrower than they would give wherever soft and stiff ones both take part. A cross-section is for direct capture by many phonons alone, into one final structure, and is the coefficient over √(3kT/m), with the density-of-states mass. It leaves out capture through excited or hydrogen-like states, other vibrations, Auger capture and light, so a real one can be far larger. The carrier is taken to be in its band, though many oxides trap holes by themselves. A host's atom between the sites, with an empty site beside it, has sometimes just swung aside by about 1 Å, with its bonds whole. A small v is a vacancy.", "notes_with_values_in_HSE06_unless_they_name_another_method": ["Some of these results are doubtful; see the notes after them."], "band_gap_eV": {"HSE06": 8.11, "DD-r²SCAN": 10.15, "HISS": 9.45, "r²SCAN": 7.15}, "level_above_valence_band_eV": {"HSE06": 2.48, "DD-r²SCAN": 3.35, "HISS": 3.02, "r²SCAN": 1.49}, "distance_between_the_minima_u½Å": {"HSE06": 3.99, "DD-r²SCAN": 4.0, "HISS": 4.03, "r²SCAN": 3.88}, "longest_move_of_an_atom_Å": {"HSE06": 0.71, "DD-r²SCAN": 0.72, "HISS": 0.73, "r²SCAN": 0.69}, "part_of_each_relaxation_energy_from_ions_beyond_the_cell_eV": 0.39, "states": [{"charge": 2, "net_spin_μB": 1, "structure_in_HSE06": "One Ge lies on a 6-fold site of Al, with 5 O at 1.87 to 2.02 Å and 1 C at 1.90 Å. One C lies 0.59 Å from a 4-fold site of O, with 1 O at 1.49 Å, 1 Ge at 1.90 Å and 2 Al at 2.03 to 2.07 Å. Those two atoms are 1.90 Å apart. Of the host's other atoms, these have drawn apart: Al–O from 1.97 to 2.85 Å.", "relaxation_energy_eV": {"HSE06": 2.32, "DD-r²SCAN": 2.45, "HISS": 2.55, "r²SCAN": 1.9}, "phonon_energy_meV": {"HSE06": 90, "DD-r²SCAN": 91, "HISS": 95, "r²SCAN": 81}, "Huang_Rhys_factor": {"HSE06": 25.0, "DD-r²SCAN": 26.0, "HISS": 26.0, "r²SCAN": 22.0}}, {"charge": 1, "net_spin_μB": 2, "structure_in_HSE06": "One Ge lies on a 6-fold site of Al, with 1 C at 1.86 Å and 5 O at 1.86 to 2.03 Å. One C lies on a 4-fold site of O, with 1 Ge at 1.86 Å, 3 Al at 1.98 to 2.19 Å and 1 O at 2.57 Å. Those two atoms are 1.86 Å apart.", "relaxation_energy_eV": {"HSE06": 5.02, "DD-r²SCAN": 5.47, "HISS": 5.55, "r²SCAN": 4.93}, "phonon_energy_meV": {"HSE06": 54, "DD-r²SCAN": 56, "HISS": 56, "r²SCAN": 54}, "Huang_Rhys_factor": {"HSE06": 89.0, "DD-r²SCAN": 95.0, "HISS": 96.0, "r²SCAN": 87.0}}], "electron_capture": {"reaction": "C_O–Ge_Al(+2) + e⁻ → C_O–Ge_Al(+1)", "centre": "attractive", "energy_released_eV": {"HSE06": 5.64, "DD-r²SCAN": 6.8, "HISS": 6.42, "r²SCAN": 5.66}, "barrier_rests_on_an_extended_curve_in": "HSE06, DD-r²SCAN, HISS and r²SCAN", "barrier_on_the_curves_eV": {"HSE06": 0.01, "DD-r²SCAN": "0.1 to 0.4, by where the extension begins", "HISS": "0.0 to 0.2, by where the extension begins", "r²SCAN": "0.0 to 0.1, by where the extension begins"}, "emitted_light_eV": {"HSE06": 0.62, "DD-r²SCAN": 1.33, "HISS": 0.88, "r²SCAN": 0.73}, "absorbed_light_that_frees_the_carrier_eV": {"HSE06": 7.96, "DD-r²SCAN": 9.25, "HISS": 8.97}, "direct_multiphonon_cross_section_at_300_K_cm²": {"HSE06": 6.5e-14}, "in_HSE06": {"coupling_eV_per_u½Å": 0.021, "coupling_taken_at": "C_O–Ge_Al(+1)", "Sommerfeld_factor_at_300_K": 20.0, "coefficient_at_300_K_cm³_per_s": 1.2e-06, "cross_section_cm²": {"150 K": 1.3e-13, "450 K": 4.2e-14}, "its_activation_energy_near_300_K_eV": -0.03}}, "hole_capture": {"reaction": "C_O–Ge_Al(+1) + h⁺ → C_O–Ge_Al(+2)", "centre": "repulsive", "energy_released_eV": {"HSE06": 2.48, "DD-r²SCAN": 3.35, "HISS": 3.02, "r²SCAN": 1.49}, "barrier_on_the_curves_eV": {"HSE06": 0.01, "DD-r²SCAN": "not found, as the level stops moving", "r²SCAN": 0.07}, "emitted_light_eV": {"HSE06": 0.16, "DD-r²SCAN": 0.9, "HISS": 0.47}, "absorbed_light_that_frees_the_carrier_eV": {"HSE06": 7.5, "DD-r²SCAN": 8.82, "HISS": 8.57, "r²SCAN": 6.42}, "doubts_on_the_cross_section": "The coupling was taken at a minimum beyond the stretch over which the curves follow one orbital, so it may be another orbital's.", "direct_multiphonon_cross_section_at_300_K_cm²": {"HSE06": 1.1e-17, "HISS": 2.2e-18, "r²SCAN": 4e-18}, "its_range_among_the_hybrids_in_decades": 0.7, "in_HSE06": {"coupling_eV_per_u½Å": 0.016, "coupling_taken_at": "C_O–Ge_Al(+2)", "Sommerfeld_factor_at_300_K": 0.0013, "coefficient_at_300_K_cm³_per_s": 9e-11, "cross_section_cm²": {"150 K": 1.5e-18, "450 K": 2.8e-17}, "its_activation_energy_near_300_K_eV": 0.06}}, "agreement_between_methods": {"the_level_lies": {"in the gap's lower half": "HSE06, DD-r²SCAN, HISS and r²SCAN"}, "the_electron's_capture_is": {"inverted": "HSE06, DD-r²SCAN, HISS and r²SCAN"}, "the_hole's_capture_is": {"inverted": "HSE06, DD-r²SCAN and HISS", "not inverted": "r²SCAN"}, "range_of_λ_among_the_hybrids_as_percent_of_its_mean": 10}, "atoms_in_HSE06": {"orbital_that_takes_the_carrier": "By Löwdin's projections at x = 0.5 and one k-point, which can make like atoms differ, it has 60% on C1 (mostly p) and 21% on O1 (mostly p), and 1% on the half of the atoms that is furthest from the defect.", "bonds_and_near_distances_that_change_most_Å_from_+2_to_+1": ["O1–C1 1.488 → 2.682", "Al6–O1 2.849 → 1.997", "Al3–C1 2.506 → 2.188", "O1–Al5 2.009 → 1.864", "Al1–O7 1.820 → 1.957", "Al4–O1 2.101 → 1.967"], "columns": "atom | place at x = 0, in Å from the defect's middle | move to x = 1, in Å | moments at x = 0 and 1, in μB | Bader charges likewise", "nearest_atoms": ["Ge1 | -0.26 0.65 0.65 | 0.01 -0.02 0.02 | 0.04 0.09 | 2.40 2.40", "C1 | 0.26 -0.65 -0.65 | 0.28 -0.15 0.41 | 0.55 1.17 | -0.79 -1.36", "O1 | -0.67 -0.69 -1.81 | -0.43 -0.14 -0.55 | 0.06 0.04 | -1.42 -1.71", "O2 | 0.71 2.02 -0.17 | -0.01 -0.03 0.00 | 0.02 0.02 | -1.59 -1.58", "O3 | -1.96 0.71 -0.14 | 0.06 -0.03 -0.04 | 0.00 0.01 | -1.60 -1.59", "O4 | -0.96 1.81 1.96 | 0.00 0.00 0.00 | 0.00 0.00 | -1.59 -1.59", "O5 | 1.23 0.56 1.93 | 0.02 0.03 0.08 | 0.00 0.02 | -1.61 -1.63", "O6 | -0.94 -0.71 1.97 | -0.01 0.00 0.05 | 0.02 0.02 | -1.63 -1.63", "Al1 | -0.05 -2.43 -1.56 | -0.12 0.18 -0.03 | 0.04 0.08 | 2.57 2.57", "Al2 | 2.27 -0.82 -1.14 | 0.03 -0.02 0.00 | 0.05 0.10 | 2.56 2.56", "Al3 | -0.29 -2.27 1.18 | 0.03 0.01 0.01 | 0.04 0.10 | 2.58 2.57", "Al4 | -2.59 -0.84 -0.97 | 0.01 0.00 -0.09 | 0.01 0.01 | 2.59 2.59", "O7 | 0.53 -3.49 -0.20 | 0.00 0.04 -0.01 | 0.01 0.03 | -1.73 -1.72", "Al5 | -0.12 0.62 -3.23 | -0.08 -0.07 0.01 | 0.01 0.01 | 2.59 2.59", "Al6 | -2.71 -0.82 -3.80 | 0.13 0.00 0.09 | 0.00 0.00 | 2.58 2.59"]}, "curves_in_HSE06": {"columns": "x | Q in u½Å | the cell's energy in eV above its own minimum, of C_O–Ge_Al(+2) | of C_O–Ge_Al(+1). Brackets mark a point that the curve leaves out, as one charge's electrons are changing their state there or before it, and a dash one that wasn't obtained.", "points": ["-0.30 | -1.21 | 2.682 | –", "-0.25 | -0.98 | 1.456 | –", "-0.18 | -0.71 | 0.614 | (5.673)", "-0.15 | -0.59 | 0.388 | (5.429)", "0.00 | 0.00 | 0.000 | (4.624)", "0.17 | 0.66 | 0.222 | 3.368", "0.33 | 1.33 | 0.618 | 2.104", "0.50 | 1.99 | 1.006 | 1.168", "0.67 | 2.66 | 1.338 | 0.529", "0.83 | 3.32 | 1.626 | 0.139", "1.00 | 3.99 | 1.926 | 0.000", "1.17 | 4.66 | 2.352 | 0.174", "1.31 | 5.22 | 2.915 | 0.644", "1.44 | 5.73 | 3.751 | 1.456", "1.55 | 6.19 | (4.951) | 2.671"]}, "host_crystal": {"primitive_cell_Å": ["-4.7596 0.0000 0.0000", "2.3798 -4.1219 0.0000", "-2.3798 1.3740 4.3321"], "supercell_matrix": [[-2, -3, -1], [0, 2, -1], [3, 0, -1]], "nearest_image_Å": 12.7, "means_over_directions_in_r²SCAN": {"optical_permittivity": 3.1, "static_permittivity": 10.1, "mean_longitudinal_optical_phonon_meV": 108}, "masses_of_one_band_and_valley_in_HSE06": {"electron": {"density_of_states": 0.38, "harmonic_mean": 0.38}, "hole": {"density_of_states": 2.1, "harmonic_mean": 0.9}}}, "notes_on_the_results": {"notes_with_values_in_HSE06_unless_they_name_another_method": ["C_O–Ge_Al(+2) is never the lowest charge (a negative U), by at least 0.06 eV: +3 and +1 are equal at 2.54 eV from the valence band's edge.", "At the other charge's structure C_O–Ge_Al(+1) has a lower electronic state than the one whose values are given: by 3.19 eV in HSE06 (net spin 0 μB), 3.25 eV in DD-r²SCAN (net spin 0 μB), 3.47 eV in HISS (net spin 0 μB) and 2.89 eV in r²SCAN (net spin 0 μB).", "In HSE06, DD-r²SCAN, HISS and r²SCAN the carrier changes its orbital on the defect between the minima. The curves keep to one orbital, so barriers beyond that change are less sure.", "In HSE06, DD-r²SCAN, HISS and r²SCAN an atom moves by over 0.6 Å, so one straight vibration describes the change only roughly.", "In DD-r²SCAN the level stops moving along the line before it reaches the valence band. An excited state, which an extended curve may follow, or other motions could still take it there, so this doesn't show that holes are captured slowly.", "In DD-r²SCAN and HISS the range of the electron's barrier includes an extension from a point at which two orbitals seem to mix, which tends to be too high."]}, "run_times": ["HSE06 relaxation and search for lower electronic states in our DFT code, 3 runs (190 atoms): 21 to 33 s each on one H100.", "HSE06 in our DFT code: both charges' relaxations, the points of both curves, and the searches for lower electronic states (190 atoms): 210 s on one H100.", "HSE06 relaxation of the perfect supercell, and band edges in the primitive cell, in our DFT code (190 atoms): 22 s on one H200.", "HSE06 electron–phonon couplings with the band edges in our DFT code (190 atoms): 138 s on one H100.", "DD-r²SCAN in our DFT code: both charges' relaxations, the points of both curves, and the searches for lower electronic states (190 atoms): 326 s on one H100.", "DD-r²SCAN relaxation of the perfect supercell, and band edges in the primitive cell, in our DFT code (190 atoms): 14 s on one H200.", "HISS in our DFT code: both charges' relaxations, the points of both curves, and the searches for lower electronic states (190 atoms): 295 s on one H100.", "HISS relaxation of the perfect supercell, and band edges in the primitive cell, in our DFT code (190 atoms): 28 s on one H200.", "r²SCAN in our DFT code: both charges' relaxations, the points of both curves, and the searches for lower electronic states (190 atoms): 1,098 s on 32 vCPUs (AMD EPYC 9755).", "r²SCAN relaxation of the perfect supercell, and band edges in the primitive cell, in our DFT code (190 atoms): 12 s on 32 vCPUs (AMD EPYC)."]}